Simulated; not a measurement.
{"formula": "Ni2AuZn", "space_group": "P4/mmm", "property": "magnetic ground state among collinear orders", "method": {"name": "r²SCAN", "program": "dft", "known_error": "On metals of V to Ni other than oxides and halides in our tests, it told rightly whether a magnet has a net moment or is an antiferromagnet in 82 of 96, made strong magnets' net moments 14% too large on average, and gave moments to 13 of 22 that have no magnetic order. Its competing phases and elements may have used any of our builds. Put on one zero, their energies agreed within 0.13 meV per atom in nine of ten, but about one magnetic run in fifty ended in another state."}, "notes": ["The moments are spins alone, and a site's is that within a sphere whose radius is about 0.4 of its atom's shortest bond.", "The values with spin–orbit coupling rest on a further run, with no atom moved and the spins started along c. All the others leave it out.", "Moments that are too large can reverse the polarisation's sign, as they do in iron.", "In our tests r²SCAN made most magnetic metals' net moments too large, a few by over half. A weak moment can be several times too large, and even a large one may not be real."], "caution": "Some of these results are doubtful; see the notes after them.", "structure": {"cell": {"a": 3.759, "c": 3.631}, "sites": [["Ni", "2e", 0, 0.5, 0.5], ["Au", "1a", 0, 0, 0], ["Zn", "1c", 0.5, 0.5, 0]], "relaxed_in": "r²SCAN", "starting_structure": "a calculated one from the Alexandria database"}, "values": {"magnetic_order": "ferromagnetic", "kind_of_order_is_decided_in_this_method": true, "net_moment_μB_per_formula_unit": 0.72, "magnetisation_T": 0.16, "site_moments_μB": {"Ni": 0.41, "Au": 0.03}, "spin_polarisation_at_fermi_level_percent": -75, "with_spin_orbit": {"sizes_of_spin_moments_μB": {"Ni": 0.4}, "net_spin_moment_μB_per_formula_unit": 0.72}, "without_it_on_the_same_k_points": {"sizes_of_spin_moments_μB": {"Ni": 0.4}, "net_spin_moment_μB_per_formula_unit": 0.72}, "list_of_orders": [{"order": "parallel spins", "energy_meV_per_magnetic_atom": 0}, {"order": "spins opposed in none of the Ni–Ni pairs at 2.66 Å and half at 3.63 Å", "energy_meV_per_magnetic_atom": 11.1}, {"order": "spins opposed in half of the Ni–Ni pairs at 2.66 Å and none at 3.63 Å (0.2 μB on Ni)", "energy_meV_per_magnetic_atom": 18.8}, {"order": "spins opposed in half of the Ni–Ni pairs at 2.66 Å and all at 3.63 Å (0.2 μB on Ni)", "energy_meV_per_magnetic_atom": 21}]}, "ground_state": {"method": "r²SCAN", "program": "dft", "energy_above_hull_meV_per_atom": 47}, "notes_on_the_results": {"notes": ["By their coarse meshes of k-points, the list's energies can be several meV off.", "The polarisation is averaged over about 0.1 eV, and is negative since it favours the minority spin.", "This is the lowest state found from 11 collinear starts. The list's distances and energies, per Ni, are from rougher runs with fewer k-points, on the structure relaxed from parallel spins. With the two compared states relaxed and with the full k-points, the best other state of short period (spins opposed in half of the pairs at 2.66 Å and all at 3.63 Å) lies 22 meV per Ni higher. An order that turns over less often, as with two layers up and two down, or unevenly, as with one spin in four, lies closer to parallel spins, at +10.7 meV per Ni with the full k-points, but isn't counted as the best other state. At least one more order whose period is longer than the shortest in its direction lies closer too, and isn't counted either. The list leaves out further states, from +22 up."]}}